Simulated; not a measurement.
{"formula": "Mn2FeGa", "space_group": "Fm-3m", "property": "plasma frequency and Fermi velocity", "method": {"name": "r²SCAN", "program": "The DFT code and BoltzTraP2 26.3.1", "known_error": "In our tests on 28 metals, its plasma frequencies missed the measured ones by 13% in the median and were mostly too high, most of all in the magnets Fe and FeSn, at 1.7 and 2.6 times the measured."}, "notes": ["BoltzTraP2 interpolated the bands from 189 irreducible k-points. The sums over the Fermi surface are at 300 K, without spin–orbit coupling, averaged over magnetic domains. The plasma frequency is Drude's, unscreened. All electrons are taken to have one mean free path λ, which isn't calculated. Correlations that make electrons heavier are left out.", "These are the figures of the magnetic order that is given, and can change much with that order.", "The remaining notes are on the crystal's structure and ground state.", "r²SCAN puts the magnetic metals Cr, Fe and Co too low in energy beside many of their compounds, so one that has been made can seem unstable, most of all where that element is among its competing phases.", "A non-collinear magnetic order, of which none was calculated, may be lower.", "r²SCAN can give a metal moments that are too large, or that the real one lacks, and can choose the wrong order.", "r²SCAN's large moments on Mn made several metals' volumes over 5% too large in our tests."], "caution": "The crystal's structure or ground state is in some doubt; see the notes after the results.", "structure": {"cell": {"a": 5.959}, "sites": [["Mn", "8c", 0.25, 0.25, 0.25], ["Fe", "4a", 0, 0, 0], ["Ga", "4b", 0.5, 0.5, 0.5]], "relaxed_in": "r²SCAN", "starting_structure": "a calculated one from the Alexandria database"}, "values": {"plasma_frequency_eV": 2.84, "rms_fermi_velocity_1e5_m_per_s": 2.74, "resistivity_times_mean_free_path_1e-16_ohm_m2": 18.0}, "ground_state": {"method": "r²SCAN", "program": "dft", "energy_above_hull_meV_per_atom": 63, "magnetic_order": "antiferromagnetic"}, "notes_on_the_results": {"notes": ["On their own k-mesh, these sums have 0.55 states per eV and atom at the Fermi level.", "The remaining notes are on the crystal's structure and ground state.", "In its magnetic order, a distortion strains the crystal by up to 1.0% and shifts atoms by up to 0.01 Å, which is averaged out in the structure that is given."]}, "run_times": {"this_property": ["r²SCAN single point with band energies, 3 runs (8 atoms, 2,048 k-points, spin-polarised): from 23 s (bands at 84 k-points) to 33 s (bands at 320 k-points) on 16 vCPUs (AMD EPYC), summing to 83 s.", "BoltzTraP2, band interpolation and Boltzmann transport, 2 runs (8 atoms, 10 bands): 4 s (84 irreducible k-points) and 4 s (189 irreducible k-points) on 4 vCPUs (Intel Xeon).", "Together these used 23 vCPU-minutes."]}}